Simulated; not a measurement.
{"formula": "LaPtZn3", "space_group": "Cmcm", "property": "optical response and colour of a metal", "method": {"name": "r²SCAN", "program": "dft", "known_error": "In our tests on 21 metals, its reflectance near 633 nm missed the measured one by 4 percentage points in the median, but by 19 to 28 in copper, TiN and AuAl₂, and in an earlier test by 38 in VN."}, "notes": ["The spectrum is that of independent particles, without local fields or spin–orbit coupling. The free electrons' damping isn't calculated, but taken as 0.1 eV. The transitions between bands are smeared by 0.1 eV, and their lifetimes, which would smooth peaks and dips, are left out.", "A reflectance is a flat surface's at normal incidence, and the colour is that of its mirror reflection in daylight. They and ε are means over polarisations. The film is free-standing and has that mean ε, and the sunlight is AM1.5G. The sphere is far smaller than the wavelength, and a value for a range is a mean over photon energy.", "r²SCAN misplaces the f levels of La, so the transitions from or to them are unreliable.", "The lowest plasmon is taken as the first energy at which ε₁ rises through zero with an ε₂ under 2, or under 5 if that zero is sharp. The strongest peak of energy loss can lie far higher. Over 8 eV ε₁ often grazes zero, so the plasmon can be many eV wide, and another zero could have counted. Its energy hasn't been tested against measurement."], "values": {"unscreened_plasma_energy_of_free_electrons_eV": 3.7, "least_unscreened_plasma_energy_over_polarisations_eV": 2.72, "polarisation_of_plasmon_and_onset": "along c", "lowest_plasmon_eV": 11.66, "interband_onset_eV": null, "reflectance_percent": {"450 nm": 53, "550 nm": 61, "633 nm": 64, "650 nm": 63}, "permittivity_at_633_nm": {"ε1": -9.3, "ε2": 20}, "interband_ε2": {"0.5 eV": 80, "0.75 eV": 83, "1 eV": 55, "1.25 eV": 33, "1.5 eV": 22, "2 eV": 18, "3 eV": 8.6, "5 eV": 6.8}, "plasmonic_quality_−ε1/ε2_at_633_nm": 0.48, "colour_CIELAB": {"L*": 82, "a*": 0, "b*": 8, "C*": 8}, "sunlight_absorbed_by_an_opaque_piece_percent": 35, "daylight_through_a_10_nm_film_percent": 28, "width_of_hyperbolic_range_eV": 0.0, "absorption_of_a_small_sphere_in_water_um2_per_um3": {"400 to 700 nm": 22, "700 to 1350 nm": 4.5}, "mean_interband_ε2_from_800_to_2500_nm": 54}, "structure": {"cell": {"a": 5.74, "b": 10.282, "c": 6.584}, "sites": [["La", "4c", 0, 0.2361, 0.25], ["Pt", "4c", 0, 0.6446, 0.25], ["Zn", "4c", 0, 0.8881, 0.25], ["Zn", "8e", 0.2736, 0, 0]], "relaxed_in": "r²SCAN", "starting_structure": "a calculated one from the Alexandria database"}, "ground_state": {"method": "r²SCAN", "program": "dft", "energy_above_hull_meV_per_atom": 24, "magnetic_order": "none"}, "notes_on_the_results": {"notes": ["The free electrons' plasma energy is 3.70 eV (3.8 along a, 2.7 along b and 4.4 along c). The plasmon is given for light polarised along c, where the crystal conducts best. That polarisation's ε₁ first rises through zero at 3.02 eV, but with an ε₂ of 5.6 that is too damped to count as a plasmon. The lowest zero that is sharp, or has little loss, is the plasmon at 11.66 eV.", "Up to 8 eV, the mean ε₂ of the transitions between bands has a local peak of 10 at 4.2 eV. For light polarised along c, the ε₂ of the transitions between bands is already over 1 at 0.3 eV, the lowest energy that is looked at, so no onset is given. A clear window, in which it stays under 1 just above the plasmon, is looked for only where the plasmon lies under 5 eV.", "At 633 nm, depending on the polarisation, it reflects 68% along a, 64% along b and 60% along c, a contrast of 7 points by the unrounded values.", "The absorption of a small sphere of it in water has no strong, clear peak between 0.5 and 5 eV, but rises to 76 μm² per μm³ by 5 eV. The sphere's plasmon needs ε₁ near −3.5 and a small ε₂.", "From 3.03 eV to 4.35 eV, ε₁ is negative for one polarisation and positive for another, and that is the widest of several such stretches. But to count as hyperbolic it has to be larger in size than ε₂ in both, and no such range is 0.05 eV wide. Within that stretch it comes nearest at 3.47 eV, where ε is −0.68 + 11i along a, −2.7 + 7.4i along b and 2.5 + 6.7i along c."]}, "run_times": {"this_property": ["r²SCAN single point with independent-particle optics (10 atoms, 300 k-points, 158 bands, k·p interpolation between the k-points): 2.5 min on 4 vCPUs (AMD EPYC)."]}}